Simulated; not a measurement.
{"formula": "Ta5Mn4Pd", "space_group": "P4/mmm", "property": "plasma frequency and Fermi velocity", "method": {"name": "r²SCAN", "program": "The DFT code and BoltzTraP2 26.3.1", "known_error": "In our tests on 28 metals, its plasma frequencies missed the measured ones by 13% in the median and were mostly too high, most of all in the magnets Fe and FeSn, at 1.7 and 2.6 times the measured."}, "notes": ["BoltzTraP2 interpolated the bands from 950 irreducible k-points. The sums over the Fermi surface are at 300 K, without spin–orbit coupling. The plasma frequency is Drude's, unscreened. All electrons are taken to have one mean free path λ, which isn't calculated. Correlations that make electrons heavier are left out."], "values": {"plasma_frequency_eV": 3.22, "rms_fermi_velocity_1e5_m_per_s": 4.31, "resistivity_times_mean_free_path_1e-16_ohm_m2": 22.2, "lowest_plasma_frequency_eV": 2.07, "highest_plasma_frequency_eV": 3.67, "resistivity_times_mean_free_path_along_best_axis_1e-16_ohm_m2": 17.1, "resistivity_times_mean_free_path_along_worst_axis_1e-16_ohm_m2": 55.9}, "structure": {"cell": {"a": 3.017, "c": 16.056}, "sites": [["Ta", "1a", 0, 0, 0], ["Ta", "2g", 0, 0, 0.1904], ["Ta", "2g", 0, 0, 0.3809], ["Mn", "2h", 0.5, 0.5, 0.0951], ["Mn", "2h", 0.5, 0.5, 0.2862], ["Pd", "1d", 0.5, 0.5, 0.5]], "relaxed_in": "r²SCAN", "starting_structure": "a calculated one from the Alexandria database"}, "ground_state": {"method": "r²SCAN", "program": "dft", "energy_above_hull_meV_per_atom": 76, "magnetic_order": "none"}, "notes_on_the_results": {"notes": ["The plasma frequency is 3.67 eV in the ab plane and 2.07 along c, with a root mean square of 3.22. On their own k-mesh, these sums have 0.31 states per eV and atom at the Fermi level.", "The resistivity times λ is 17.1 × 10⁻¹⁶ Ω m² in the ab plane and 55.9 along c, with a harmonic mean of 22.2."]}, "run_times": {"this_property": ["r²SCAN single point with band energies (10 atoms, 324 k-points, bands at 63 k-points): 20 s on 4 vCPUs (AMD EPYC).", "r²SCAN single point with band energies, 6 runs (10 atoms, 324 k-points): from 10 s (bands at 156 k-points) to 24 s (bands at 950 k-points) on 16 vCPUs (AMD EPYC), summing to 1.7 min.", "BoltzTraP2, band interpolation and Boltzmann transport, 4 runs (10 atoms, 7 bands): from 4 s (63 irreducible k-points) to 13 s (950 irreducible k-points) on 4 vCPUs (Intel Xeon), summing to 27 s.", "Together these used 31 vCPU-minutes."]}}